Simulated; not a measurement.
{"fragment": "SiF2I2", "formula": "SiF2I2", "face": "NiSi(010)", "about": "Part of a network of reactions for the thermal atomic layer deposition of NiSi on itself. The slab was cut from the crystal at rev-vdW-DF2's lattice (a = 5.156, b = 3.364, c = 5.600 Å), and is 6.7 Å thick, with its lowest 40% of atoms held and Ni and Si outermost. In rev-vdW-DF2 its surface energy is 16% above that of the lowest face that was tried, (111), at chemical potentials midway between those of the film's equilibria with its two neighbouring solids. In rev-vdW-DF2's tests of this slab with Cl, CO and an adatom, a finer k-mesh than the energies' moved an energy of adsorption by up to 0.01 eV (0.9%), a wider cell (where the site was the same) by 0.05 eV (3.9%), and more held layers by 0.03 eV (2.3%), where the percentages are of those energies' mean size. Large adsorbates in the wide cell also shift the top atoms sideways, by up to 0.5 Å, which those tests don't cover. ", "method": "Plane-wave PAW DFT. rev-vdW-DF2 made the structures and vibrations, from starts that learned potentials proposed, and r²SCAN+rVV10, optB88-vdW and RPBE are single points on those structures. optB88-vdW is close kin to rev-vdW-DF2, so their agreement shows little, and RPBE has no dispersion, so it binds large fragments too weakly. A star marks what is adsorbed. Each fragment is alone in its cell on a clean face, where a film that grows is crowded and rough. Energies are electronic, with no zero-point energy unless they say so. The slab is Ni40Si40, with its lowest 32 atoms held, in a cell of 1.16 nm² by 25 Å, with a dipole correction. Its k-mesh is 2×2 shifted for structures and 3×3 shifted for energies, which are extrapolated from a Gaussian smearing of 0.2 eV. Each energy had a search for lower electronic states. rev-vdW-DF2's also tested for a magnet, and the other methods have spin only where it found one. Free molecules and solids were relaxed in rev-vdW-DF2 too, in cells and meshes of their own, and each method has one cutoff for them and the slab. Atoms count as bonded within 1.22 times the sum of their covalent radii plus 0.1 Å, and hollows of different stacking aren't told apart. Wavenumbers are with the slab held still, so by the reduced mass the stretch of a bond to one of its atoms is too low, by up to about half where that atom is much the lighter.", "search": "The learned potential PET-MAD relaxed 112 starts, which were made by bringing the free molecule down onto the face, so a form that lies behind a barrier isn't among them. It then tried 96 changes to the lowest. Another learned potential relaxed 144 more starts. DFT relaxed 5 of the proposed structures.", "known_errors": ["Against 9 binding energies of H, O and small molecules on Ru, Rh and Ir, derived from measurements, the mean absolute error was 0.33 eV (29% of the mean size) in rev-vdW-DF2, 0.49 (43%) in r²SCAN+rVV10, 0.33 (29%) in optB88-vdW and 0.29 (25%) in RPBE. In rev-vdW-DF2, all of them were too strong. RPBE's error is mostly that of NH₃ and two alkanes, which it binds too weakly or not at all. In rev-vdW-DF2, 7 differences between them of over 0.2 eV (0.61 on average) were 25% off, and 100% had the right sign. So rev-vdW-DF2 missed our pass mark (0.2 eV and 25%, with differences under 50% off and 85% right in sign). Trends between faces are barely tested. No measured case had a halogen, a precursor or a large ligand, or was on Mo or a compound.", "A random 75 early fragments were searched again, about three times as hard and from another seed. In rev-vdW-DF2 that found a state over 0.1 eV lower (3% of a mean formation energy) in 6 of them, by at most 0.8 eV. The larger ones among them had had about 50 to 65 starts on PET-MAD, where later ones have 112."], "adsorption_energy_eV": {"reaction": "SiF2I2(g) → SiF2I2*", "rev-vdW-DF2": -0.63, "r²SCAN+rVV10": -0.67, "optB88-vdW": -0.67, "RPBE": 0.38, "range": "1.05 eV, 179% of their mean size (0.04 eV without RPBE)", "signs": "differ, but only by RPBE's"}, "formation_energy_eV": {"reaction": "2 HF(g) + SiH4(g) + 2 HI(g) → SiF2I2* + 4 H2(g)", "rev-vdW-DF2": -4.39, "r²SCAN+rVV10": -4.66, "optB88-vdW": -4.56, "RPBE": -2.99, "range": "1.67 eV, 40% of their mean size (0.27 eV without RPBE)", "signs": "agree"}, "desorption": {"about": "Whole, by detailed balance with an ideal gas, assuming that every collision sticks with no barrier, on 15 sites a nm². It may react sooner. The adsorbate's atoms vibrate harmonically on a rigid slab, with imaginary modes and those under 50 cm⁻¹ raised to that, which understates the entropy of what is loosely bound.", "°C": [200, 300, 400], "rev-vdW-DF2_zero_point_change_on_adsorbing_eV": 0.0, "free_energy_of_adsorption_at_10_Pa_eV": {"rev-vdW-DF2": [0.66, 0.91, 1.17], "r²SCAN+rVV10": [0.62, 0.87, 1.12], "optB88-vdW": [0.62, 0.88, 1.13]}, "log10_rate_constant_per_s": {"rev-vdW-DF2": [10.7, 11.7, 12.3], "r²SCAN+rVV10": [10.2, 11.3, 12.0], "optB88-vdW": [10.3, 11.3, 12.0], "range": [0.5, 0.4, 0.3]}, "unbound_at_this_structure_or_too_weakly_bound_for_a_rate_in": ["RPBE"]}, "in_rev-vdW-DF2": {"bonded": "I to 1 Ni", "bonds_to_the_slab_Å": {"I4–Ni(s)": [2.71]}, "own_bonds_Å": {"F1–Si2": 1.59, "Si2–F3": 1.59, "Si2–I4": 2.5, "Si2–I5": 2.49}, "bader_charge_e": 0.01, "bader_charges_e": {"F1": -0.84, "Si2": 2.31, "F3": -0.84, "I4": -0.29, "I5": -0.32}, "work_function_eV": {"clean": 5.01, "with_it": 4.74}, "d_band_centre_of_the_bonded_atoms_when_clean_eV": -1.77, "largest_move_of_a_slab_atom_Å": 0.24, "wavenumbers_cm-1": "16 24 26 27 34 63 84 135 158 164 172 332 389 832 909", "poses_and_their_eV_above_it_on_the_structures_mesh": [["I to 1 Ni (×2)", -0.01], ["I to 1 Ni", 0.0], ["I to 1 Ni (×2)", 0.02]], "structure_Å": "F1 0.00 0.00 5.33; Si2 -0.59 -0.44 3.92; F3 -1.90 -1.31 4.21; I4 -1.19 1.55 2.54; I5 1.04 -1.82 2.64; Ni(s) -1.79 0.56 0.09"}, "run_times": ["a search for a fragment's poses with the learned potential PET-MAD (85 atoms): 680 s on 16 vCPUs (AMD EPYC).", "relaxations with a learned potential, and not DFT (85 atoms): 21 s on one shared H100.", "rev-vdW-DF2 relaxation of a slab, 6 runs (80 to 85 atoms): 40 to 274 s each on 16 vCPUs (AMD EPYC, Intel Xeon).", "rev-vdW-DF2 single point on a slab, with a search for lower electronic states, 4 runs (80 to 85 atoms): 38 to 545 s each on 16 vCPUs (AMD EPYC, Intel Xeon).", "r²SCAN+rVV10 single point on a slab, with a search for lower electronic states, 2 runs (80 to 85 atoms): 262 to 477 s each on 16 vCPUs (Intel Xeon).", "optB88-vdW single point on a slab, with a search for lower electronic states, 2 runs (80 to 85 atoms): 35 to 70 s each on 16 vCPUs (AMD EPYC).", "RPBE single point on a slab, with a search for lower electronic states, 2 runs (80 to 85 atoms): 28 to 108 s each on 16 vCPUs (AMD EPYC, Intel Xeon).", "rev-vdW-DF2 force constants of an adsorbate by finite differences in the DFT code (85 atoms): 357 s on 16 vCPUs (AMD EPYC)."]}